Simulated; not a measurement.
{"formula": "Rb2InCrBr6", "space_group": "Fm-3m", "property": "band gap", "method": {"name": "HSE06, without phonons or spin–orbit coupling", "program": "dft", "known_error": "In our tests on 44 magnetic insulators of 3d metals, HSE06 missed the measured gap, mostly an edge of absorption, by 0.7 eV on average, and was usually too wide."}, "notes": ["Whether the gap is direct is judged in the zone of the magnetic cell, which is twice as large as the crystal's primitive cell and folds its bands.", "HSE06 can hold up moments and open a false gap in a compound that is really a metal, as many with one d electron or a mixed valence are.", "HSE06 with spin–orbit coupling isn't set up here for magnets.", "Spin–orbit coupling, which is left out, may change this gap.", "The remaining notes are on the crystal's structure and ground state.", "r²SCAN+U+rVV10 can choose the wrong magnetic order, or give one to a crystal that really has none."], "caution": "Some of these results are doubtful; see the notes after them.", "structure": {"cell": {"a": 10.915}, "sites": [["Rb", "8c", 0.25, 0.25, 0.25], ["In", "4a", 0, 0, 0], ["Cr", "4b", 0.5, 0.5, 0.5], ["Br", "24e", 0.2656, 0, 0]], "relaxed_in": "r²SCAN+U+rVV10 (U = 1 eV on Cr)", "starting_structure": "a calculated one from the Alexandria database"}, "values": {"band_gap_eV": 0.66, "gap_type": "indirect, but nearly direct", "least_direct_gap_eV": 0.67, "band_gap_with_spin_orbit_eV": null, "sizes_of_the_largest_moments_within_atomic_spheres_μB": {"Cr": 3.25}}, "ground_state": {"method": "r²SCAN+U+rVV10", "program": "dft", "energy_above_hull_meV_per_atom": 53, "band_gap_eV": 0.29, "magnetic_order": "antiferromagnetic"}, "notes_on_the_results": {"notes": ["Those differ slightly, which adds to the error of any difference between the runs, and can by itself fail a check.", "The remaining notes are on the crystal's structure and ground state.", "In its magnetic order, a distortion strains the crystal by up to 0.3% and shifts atoms by up to 0.01 Å, which is averaged out in the structure that is given."]}, "run_times": {"this_property": ["HSE06 single point with band energies, 2 runs (20 atoms, 16 k-points, spin-polarised): 66 s (bands at 3 k-points) and 1.7 min (bands at 4 k-points) on 16 vCPUs (Intel Xeon).", "HSE06 single point with band energies (20 atoms, 16 k-points, bands at 4 k-points, spin-polarised): 57 s on 32 vCPUs (Intel Xeon).", "PBEsol+U single point, 3 runs (20 atoms, 4 k-points, spin-polarised): 24 to 25 s each on 4 vCPUs (Intel Xeon), summing to 73 s.", "PBEsol+U search for the lowest filling of the orbitals (20 atoms, 4 k-points, spin-polarised, light settings): 2.7 min on 4 vCPUs (Intel Xeon).", "PBEsol+U single point, 3 runs (20 atoms, 4 k-points, spin-polarised): 12 to 13 s each on 4 vCPUs (Intel Xeon), summing to 37 s.", "Together these used 94 vCPU-minutes."]}}